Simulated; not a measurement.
{"formula": "MgSb3", "space_group": "Cmcm", "property": "electric field gradients and quadrupole couplings", "method": {"name": "r²SCAN+rVV10", "program": "dft", "known_error": "In our tests on 74 crystals, 83 quadrupole couplings of various elements lay typically 10% from the measured ones, and within 25% four times in five, though small ones can be far off."}, "notes": ["The gradients are for atoms at rest. Vzz is the tensor's principal value of largest size. A coupling is the size of eQVzz/h, for the isotope's tabulated quadrupole moment Q (Stone, IAEA, INDC(NDS)-0833, 2021). A site's number counts its element's sites in the structure's order.", "Spin–orbit coupling is left out, which can move the gradients at and beside Sb. In our tests it moved some heavy elements' by next to nothing, and Bi's in Bi₂Se₃ by over half."], "caution": "Some of these results are doubtful; see the notes after them.", "structure": {"cell": {"a": 8.823, "b": 8.726, "c": 5.832}, "sites": [["Mg", "4c", 0, 0.2316, 0.25], ["Sb", "4c", 0, 0.7289, 0.25], ["Sb", "8g", 0.2349, 0.9538, 0.25]], "relaxed_in": "r²SCAN+rVV10", "starting_structure": "a calculated one from the Alexandria database"}, "values": {"sites": {"Mg": {"Vzz_1e21_V_per_m2": -0.67, "asymmetry": 0.48, "isotope": "25Mg", "quadrupole_coupling_size_MHz": 3.2, "highest_NQR_line_MHz": 0.923}, "Sb1": {"Vzz_1e21_V_per_m2": -31.5, "asymmetry": 0.28, "Vzz_axis": "along c (towards a neighbouring Mg)", "isotope": "121Sb", "quadrupole_coupling_size_MHz": 414, "highest_NQR_line_MHz": 122}, "Sb2": {"Vzz_1e21_V_per_m2": -33.0, "asymmetry": 0.47, "Vzz_axis": "towards a neighbouring Mg", "isotope": "121Sb", "quadrupole_coupling_size_MHz": 433, "highest_NQR_line_MHz": 125}}}, "ground_state": {"method": "r²SCAN+rVV10", "program": "dft", "energy_above_hull_meV_per_atom": 125, "magnetic_order": "none"}, "notes_on_the_results": {"notes": ["By Löwdin's projections, Sb1's p orbital along the axis of Vzz holds 1.55 electrons, and the two across it 1.03 each on average; Sb2's p orbital along the axis of Vzz holds 1.54 electrons, and the two across it 1.00 each on average. These counts move charge from anions to cations, so they compare only between sites with like neighbours, and to about 0.03 electron. In our tests such counts followed large changes of a gradient, but not always those of about 10%.", "At Mg, a coarser mesh of k-points may change the gradient by up to a quarter, or by 0.04 × 10²¹ V/m² where it is small."]}, "run_times": {"this_property": ["r²SCAN+rVV10 single point with electric field gradients, 2 runs (8 atoms): 15 s (800 k-points) and 28 s (1,764 k-points) on 16 vCPUs (Intel Xeon).", "r²SCAN+rVV10 single point (8 atoms, 384 k-points): 35 s on 4 vCPUs (Intel Xeon).", "Together these used 14 vCPU-minutes."]}}